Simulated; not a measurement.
{"formula": "Cu7Ag", "space_group": "Cmmm", "property": "optical response and colour of a metal", "method": {"name": "r²SCAN", "program": "dft", "known_error": "In our tests on 21 metals, its reflectance near 633 nm missed the measured one by 4 percentage points in the median, but by 19 to 28 in copper, TiN and AuAl₂, and in an earlier test by 38 in VN."}, "notes": ["The spectrum is that of independent particles, without local fields or spin–orbit coupling. The free electrons' damping isn't calculated, but taken as 0.1 eV. The transitions between bands are smeared by 0.1 eV, and their lifetimes, which would smooth peaks and dips, are left out.", "A reflectance is a flat surface's at normal incidence, and the colour is that of its mirror reflection in daylight. They and ε are means over polarisations. The film is free-standing and has that mean ε, and the sunlight is AM1.5G. The sphere is far smaller than the wavelength, and a value for a range is a mean over photon energy.", "r²SCAN puts the filled d bands of Cu too high, so any transitions from them begin too low, in a true metal by some tenths of an eV.", "The lowest plasmon is taken as the first energy at which ε₁ rises through zero with an ε₂ under 2, or under 5 if that zero is sharp."], "structure": {"cell": {"a": 5.258, "b": 14.153, "c": 2.625}, "sites": [["Cu", "2a", 0, 0, 0], ["Cu", "4i", 0, 0.254, 0], ["Cu", "8q", 0.2368, 0.1312, 0.5], ["Ag", "2b", 0.5, 0, 0]], "relaxed_in": "r²SCAN", "starting_structure": "a calculated one from the Open Quantum Materials Database"}, "values": {"unscreened_plasma_energy_of_free_electrons_eV": 8.71, "least_unscreened_plasma_energy_over_polarisations_eV": 8.49, "polarisation_of_plasmon_and_onset": "none, as they are those of the mean ε", "lowest_plasmon_eV": null, "interband_onset_eV": null, "reflectance_percent": {"450 nm": 57, "550 nm": 66, "633 nm": 72, "650 nm": 75}, "permittivity_at_633_nm": {"ε1": -11, "ε2": 7.7}, "interband_ε2": {"0.5 eV": 20, "0.75 eV": 5.0, "1 eV": 2.2, "1.25 eV": 1.2, "1.5 eV": 0.75, "2 eV": 7.0, "3 eV": 6.5, "5 eV": 6.4}, "plasmonic_quality_−ε1/ε2_at_633_nm": 1.4, "colour_CIELAB": {"L*": 85, "a*": 1, "b*": 8, "C*": 8}, "sunlight_absorbed_by_an_opaque_piece_percent": 19, "daylight_through_a_10_nm_film_percent": 41, "width_of_hyperbolic_range_eV": 0.0, "absorption_of_a_small_sphere_in_water_um2_per_um3": {"400 to 700 nm": 29, "700 to 1350 nm": 1.1}, "mean_interband_ε2_from_800_to_2500_nm": 3.9}, "ground_state": {"method": "r²SCAN", "program": "dft", "energy_above_hull_meV_per_atom": 57, "magnetic_order": "none"}, "notes_on_the_results": {"notes": ["The free electrons' plasma energy is 8.71 eV (8.6 along a, 8.5 along b and 9.0 along c). The mean ε₁ first rises through zero at 9.13 eV, but with an ε₂ of 2.2 that is too damped to count as a plasmon. With such a loss a zero counts only if its width is under a fifth of its energy, and this one's width is more than that energy. The mean ε has no plasmon up to 22 eV.", "Up to 8 eV, the mean ε₂ of the transitions between bands has local peaks of 7.5 at 2.2 eV and 6.9 at 4.7 eV. It is already over 1 at 0.3 eV, the lowest energy that is looked at, so no onset is given. But it falls under 1 higher up. Counting only energies below 5 eV, it stays there longest from 1.33 eV, and that stretch ends at 1.61 eV.", "Between 0.5 and 5 eV, a small sphere of it in water absorbs with its most prominent peak at 3.84 eV, where its cross-section for each volume is 70 μm² per μm³ and ε is −1.9 + 5.2i for the polarisation that absorbs most. The sphere's plasmon needs ε₁ near −3.5 and a small ε₂.", "The remaining notes are on the crystal's structure and ground state.", "Another structure of this formula, one from OQMD in space group Pmmm, lies 6 meV per atom below the crystal."]}, "run_times": {"this_property": ["r²SCAN single point with independent-particle optics (8 atoms, 576 k-points, 112 bands, k·p interpolation between the k-points): 2.7 min on 4 vCPUs (AMD EPYC)."]}}